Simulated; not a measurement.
{"formula": "BaSc2Te4", "space_group": "Pnma", "property": "refractive index and optical absorption", "method": {"name": "r²SCAN+rVV10 by independent particles, moved to HSE06's gap, without excitons, local fields, phonons or spin–orbit coupling", "program": "dft", "known_error": "In our tests on 54 crystals with direct gaps over 1.2 eV, it missed the refractive index measured below the gap by 3% on average, while Abbe numbers were about a quarter too high, and absorption near the edge was often only half the measured."}, "notes": ["If p, d or f levels of Te form a band edge, spin–orbit coupling mixes them, which can brighten a weak or forbidden transition, though not one that parity forbids, and can shrink the spread between polarisations.", "The onsets share the error of HSE06's gap. In our tests on 150 semiconductors to which it gave 1 to 4 eV, HSE06 missed the measured gap by 0.3 eV on average, and was up to about 1 eV too narrow in ionic ones.", "The remaining notes are on the crystal's structure and ground state.", "Without spin–orbit coupling, a narrow gap in r²SCAN+rVV10 of a compound of Sb, Te, Hg or Tl can be too wide as well as too narrow.", "With spin–orbit coupling a gap in r²SCAN+rVV10 is usually too narrow, so it needn't be nearer the real one than the gap without."], "caution": "Some of these results are doubtful; see the notes after them.", "structure": {"cell": {"a": 13.349, "b": 4.284, "c": 15.595}, "sites": [["Ba", "4c", 0.2374, 0.25, 0.1718], ["Sc", "4c", 0.0561, 0.25, 0.3904], ["Sc", "4c", 0.0804, 0.25, 0.9035], ["Te", "4c", 0.0882, 0.25, 0.5738], ["Te", "4c", 0.297, 0.25, 0.8502], ["Te", "4c", 0.3781, 0.25, 0.5264], ["Te", "4c", 0.4716, 0.25, 0.2845]], "relaxed_in": "r²SCAN+rVV10", "starting_structure": "a calculated one from the Materials Project"}, "values": {"refractive_index_at_long_wavelengths": 3.0, "electronic_permittivity": 9.01, "refractive_index_at_589_nm": 3.8, "refractive_index_at_589_nm_by_polarisation": {"along a": 3.59, "along b": 4.01, "along c": 3.79}, "birefringence_at_long_wavelengths": 0.101, "birefringence_at_589_nm": 0.425, "abbe_number": null, "onset_of_direct_absorption_at_1_per_μm_eV": 1.64, "onset_above_band_gap_eV": 0.6, "onset_of_direct_absorption_at_10_per_μm_eV": 2.12, "direct_absorption_at_589_nm_per_μm": 9.4, "efficiency_of_an_ideal_solar_cell_0.5_μm_thick_by_direct_absorption_percent": 18.3}, "ground_state": {"method": "r²SCAN+rVV10", "program": "dft", "energy_above_hull_meV_per_atom": 0, "magnetic_order": "none"}, "notes_on_the_results": {"notes": ["Every transition is moved up by 0.38 eV, which makes the least direct gap 1.04 eV, as in HSE06. That is also its band gap.", "The transition across r²SCAN+rVV10's least direct gap, at Γ, is forbidden or nearly so: its Kane energy 2|p|²/m is under 0.01 eV. The first transition at that point whose mean Kane energy is 1 eV or more lies 0.65 eV higher.", "Direct absorption that is under 1 per μm, but can still matter in a thick piece, begins at the least direct gap of 1.04 eV.", "Some polarisation reaches 1 per μm at 1.53 eV, and at 1.68 eV all of them do, a spread of 0.15 eV. By axis, it is first reached at 1.56 eV along a, 1.68 eV along b and 1.53 eV along c.", "Up to 8 eV, the mean ε₂, smoothed, has a peak of 11 at 2.9 eV.", "Light of 589 nm lies above the direct gap, so the index there is the real part of a complex one, which we haven't tested and which can change fast with the wavelength. The mean index rises by 0.1354 from 656 to 486 nm, for an Abbe number of 20.7, which doesn't count, since the crystal absorbs at or near those wavelengths.", "Sunlight (AM1.5G) offers 46.2 mA/cm² above the band gap of 1.04 eV, of which a film 500 nm thick on a mirror, with no reflection at its front, absorbs 27.2. With only the radiative loss of a perfect absorber with that gap, a film's efficiency would be 18.3%.", "Spin–orbit coupling, which is left out, narrows the least direct gap by 0.26 eV, and may move the onsets by as much. The absorption at 589 nm could then be much stronger.", "The remaining notes are on the crystal's structure and ground state.", "The ground state's band edges weren't searched for again with spin–orbit coupling, so its gap with that may be too wide."]}, "run_times": {"this_property": ["HSE06 single point with band energies (28 atoms, 10 k-points, bands at 5 k-points): 51 s on 32 vCPUs (AMD EPYC).", "r²SCAN+rVV10 single point with independent-particle optics, 2 runs (28 atoms, 40 k-points): 51 s (1 k-point for the optics, 105 empty bands) and 32 min (214 empty bands) on 16 vCPUs (AMD EPYC).", "Together these used 9.1 vCPU-hours."]}}